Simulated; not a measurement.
{"material": "amorphous Hf₀.₉Lu₀.₁O₁.₉₅ on Si", "family": "amorphous insulators on silicon, germanium and other cubic channels", "design": {"channel": "Si", "host": "Hf", "guest": "Lu", "share": 0.1, "nitrogen": 0}, "what": "one periodic stack of amorphous Hf₀.₉Lu₀.₁O₁.₉₅ and Si(001), with two interfaces", "formula": "Hf34Lu4O90Si88", "method": "A stack is periodic, with two abrupt interfaces on Si(001), and has no native oxide, interlayer, hydrogen or fixed charge. The insulator has just enough extra anions to take the electrons of the faces' cut bonds. The insulator was melted and quenched between the faces by the learned potential PET-MAD, with every mass set to 25 u, under restraints that keep the channel whole, its back bonds free of anions, the anions apart and the film unpolarised. Then r²SCAN relaxed it for up to about eight steps at one k-point, with the channel's inner planes held, and lined up the two sides by the potentials at their atoms. The insulator's edges are medians over 6 cells of the glass alone, which PET-MAD quenched and r²SCAN relaxed. They are from PBE0 with 1/ε∞ of exact exchange, in one snapshot of PET-MAD's zero-point and 300 K vibrations. The channel's edges are HSE06's at r²SCAN's lattice, with the valence edge raised as spin–orbit coupling raises r²SCAN's. The code is our DFT code, but for the channel's lattice and spin–orbit shift and the glass's ε∞, which are VASP's.", "check_against_measurements": {"summary": "This method failed its check, against internal photoemission from one group on 12 channels and photoemission from seven groups on silicon. Between channels, a change in the insulator's conduction edge over the channel's valence edge was 0.68 eV off (root mean square), where 0.5 was allowed and predicting no change gives 0.70. A change of insulator was 0.69 eV off for electrons, against 0.64, and 0.87 for holes, against 0.92. Without silica, both were about twice as far off as predicting no change. Against internal photoemission, the conduction edges of insulators other than silica lay 0.5 eV too low on silicon, on average, and 0.5 eV too high on germanium. Barriers for holes were 0.7 eV too high on average, and Al₂O₃'s and HfO₂'s on silicon 0.9 to 2.3 eV too high. Nine of the alloy channels weren't compared, SiGe among them. The channel's gap, which the barrier for electrons subtracts, is unchecked, as are the density, the permittivity and the bonds.", "properties": {}}, "caveats": ["The potential feels no long-range field, and it sets where the ions near the interface end up, and so the interface's dipole. Melting eight pairs again in r²SCAN moved their mean barriers by up to 0.7 eV, and the standard errors leave that out.", "A stack has a gap if r²SCAN gives it over 0.3 eV at its one k-point. The others are averaged in, and the mean is unsound if they are the majority.", "By our own rule, a cell is partly crystallised if its cations' strongest Bragg peak is over half a perfect crystal's. Glassy ones have 0.15 to 0.4 of it, and some lie between.", "The hybrid's gaps of these glasses can miss those of real films by about 2 eV either way. Silica's is 9.9 eV against a measured 8.9 (Afanas'ev and Stesmans, 2000)."], "against_photoemission": "This very pair wasn't compared. In the check's HfO₂ on Si, the insulator's conduction edge over the channel's valence edge is 0.65 eV below the median of 3 series of measurements (whose values span 0.1 eV), and the barrier for holes is 1.12 eV above the median of 6 series of measurements (whose values span 0.6 eV). In the check's Hf₀.₉Si₀.₁O₂ on Si, the insulator's conduction edge over the channel's valence edge is 0.25 eV below one group's measured value, and the barrier for holes is 0.63 eV above one group's measured value. This design may miss by another amount.", "this_stack": {"electron_barrier_ev": 1.118, "hole_barrier_ev": 3.952, "r2scan_gap_at_one_k_point_ev": 1.152}, "mean_of_all_stacks": {"electron_barrier_ev": 1.432, "hole_barrier_ev": 3.639, "percent_with_a_gap": 100.0}, "partly_crystallised": false, "strongest_bragg_peak_of_the_cations": 0.316, "mean_atom_of_the_channel_faces": {"bonds_to_insulator_anions": 2.0, "bonds_to_insulator_cations": 0.0, "bonds_along_the_face": 0.0, "share_with_under_four_bonds": 0.0}, "largest_force_left_ev_angstrom": 0.074, "quench_ps": 13.8, "structure_from_learned_potential": {"lattice_angstrom": [[10.88, 0.0, 0.0], [0.0, 10.88, 0.0], [0.0, 0.0, 29.998]], "sites_fractional": [["Si", 0.992, 0.9683, 0.4546], ["Si", 0.2871, 0.2759, 0.4535], ["Si", 0.9856, 0.4664, 0.4451], ["Si", 0.2604, 0.7687, 0.4604], ["Si", 0.4809, 0.965, 0.4579], ["Si", 0.776, 0.2673, 0.4563], ["Si", 0.5079, 0.472, 0.4611], ["Si", 0.7799, 0.7637, 0.4527], ["Si", 0.1349, 0.3631, 0.4052], ["Si", 0.384, 0.1192, 0.4114], ["Si", 0.1312, 0.8686, 0.4073], ["Si", 0.3813, 0.6201, 0.4177], ["Si", 0.6328, 0.3694, 0.4087], ["Si", 0.8819, 0.1201, 0.4124], ["Si", 0.6267, 0.8678, 0.4107], ["Si", 0.8784, 0.6198, 0.4055], ["Si", 0.0006, 0.2429, 0.3628], ["Si", 0.2524, 0.0026, 0.364], ["Si", 0.0027, 0.7483, 0.3619], ["Si", 0.2549, 0.5044, 0.3651], ["Si", 0.5027, 0.247, 0.3639], ["Si", 0.7492, 0.0006, 0.3653], ["Si", 0.4979, 0.7449, 0.3658], ["Si", 0.748, 0.4994, 0.362], ["Si", 0.125, 0.125, 0.3173], ["Si", 0.375, 0.375, 0.3173], ["Si", 0.125, 0.625, 0.3173], ["Si", 0.375, 0.875, 0.3173], ["Si", 0.625, 0.125, 0.3173], ["Si", 0.875, 0.375, 0.3173], ["Si", 0.625, 0.625, 0.3173], ["Si", 0.875, 0.875, 0.3173], ["Si", 0.0, 0.0, 0.272], ["Si", 0.25, 0.25, 0.272], ["Si", 0.0, 0.5, 0.272], ["Si", 0.25, 0.75, 0.272], ["Si", 0.5, 0.0, 0.272], ["Si", 0.75, 0.25, 0.272], ["Si", 0.5, 0.5, 0.272], ["Si", 0.75, 0.75, 0.272], ["Si", 0.125, 0.375, 0.2267], ["Si", 0.375, 0.125, 0.2267], ["Si", 0.125, 0.875, 0.2267], ["Si", 0.375, 0.625, 0.2267], ["Si", 0.625, 0.375, 0.2267], ["Si", 0.875, 0.125, 0.2267], ["Si", 0.625, 0.875, 0.2267], ["Si", 0.875, 0.625, 0.2267], ["Si", 0.0, 0.25, 0.1813], ["Si", 0.25, 0.0, 0.1813], ["Si", 0.0, 0.75, 0.1813], ["Si", 0.25, 0.5, 0.1813], ["Si", 0.5, 0.25, 0.1813], ["Si", 0.75, 0.0, 0.1813], ["Si", 0.5, 0.75, 0.1813], ["Si", 0.75, 0.5, 0.1813], ["Si", 0.125, 0.125, 0.136], ["Si", 0.375, 0.375, 0.136], ["Si", 0.125, 0.625, 0.136], ["Si", 0.375, 0.875, 0.136], ["Si", 0.625, 0.125, 0.136], ["Si", 0.875, 0.375, 0.136], ["Si", 0.625, 0.625, 0.136], ["Si", 0.875, 0.875, 0.136], ["Si", 0.9983, 0.0024, 0.0882], ["Si", 0.2473, 0.2555, 0.0909], ["Si", 0.9923, 0.5055, 0.0893], ["Si", 0.2516, 0.7525, 0.0903], ["Si", 0.4999, 0.9973, 0.0904], ["Si", 0.7544, 0.25, 0.0881], ["Si", 0.5026, 0.4929, 0.0923], ["Si", 0.7508, 0.7543, 0.0888], ["Si", 0.1195, 0.3808, 0.0458], ["Si", 0.3753, 0.1282, 0.0479], ["Si", 0.1333, 0.8852, 0.0435], ["Si", 0.3717, 0.6105, 0.0495], ["Si", 0.6315, 0.3824, 0.0438], ["Si", 0.8758, 0.1253, 0.0388], ["Si", 0.6267, 0.8784, 0.0423], ["Si", 0.8754, 0.6367, 0.0402], ["Si", 0.0182, 0.2464, 0.9962], ["Si", 0.2303, 0.0398, 0.9978], ["Si", 0.0302, 0.7469, 0.9977], ["Si", 0.2238, 0.5226, 0.9994], ["Si", 0.5221, 0.2317, 0.0051], ["Si", 0.7293, 0.0215, 0.9914], ["Si", 0.5108, 0.7204, 0.0085], ["Si", 0.7243, 0.5332, 0.9957], ["O", 0.9073, 0.6, 0.7706], ["Hf", 0.5546, 0.3342, 0.8264], ["O", 0.2822, 0.002, 0.5651], ["Hf", 0.3653, 0.9287, 0.6274], ["Lu", 0.1488, 0.3694, 0.9044], ["Hf", 0.336, 0.2137, 0.6765], ["Hf", 0.1466, 0.5095, 0.7124], ["O", 0.2611, 0.2248, 0.883], ["O", 0.9044, 0.3645, 0.7399], ["O", 0.0716, 0.5316, 0.482], ["Hf", 0.36, 0.7189, 0.729], ["O", 0.3631, 0.6851, 0.8003], ["O", 0.734, 0.153, 0.5981], ["O", 0.401, 0.288, 0.7363], ["O", 0.535, 0.6462, 0.7227], ["Hf", 0.1454, 0.9845, 0.7028], ["Hf", 0.1096, 0.3684, 0.6212], ["Lu", 0.6203, 0.6518, 0.6481], ["O", 0.8631, 0.5107, 0.8586], ["O", 0.1452, 0.9157, 0.7681], ["O", 0.457, 0.7617, 0.6363], ["O", 0.5368, 0.1899, 0.8721], ["O", 0.5786, 0.9621, 0.825], ["Hf", 0.7347, 0.6664, 0.7479], ["O", 0.2455, 0.0671, 0.6476], ["O", 0.8266, 0.2976, 0.8127], ["O", 0.3173, 0.8851, 0.8597], ["O", 0.3723, 0.3831, 0.8204], ["O", 0.9825, 0.076, 0.6842], ["O", 0.608, 0.1845, 0.7896], ["Hf", 0.7283, 0.5744, 0.5461], ["O", 0.5164, 0.7373, 0.886], ["O", 0.1283, 0.6359, 0.9882], ["Hf", 0.9299, 0.8739, 0.8936], ["Hf", 0.5032, 0.0425, 0.7636], ["O", 0.3024, 0.3069, 0.612], ["O", 0.1288, 0.146, 0.9832], ["O", 0.7546, 0.7695, 0.69], ["O", 0.1926, 0.3519, 0.6812], ["O", 0.5905, 0.4948, 0.5057], ["O", 0.4444, 0.27, 0.9607], ["Hf", 0.1241, 0.8942, 0.5536], ["Hf", 0.4881, 0.399, 0.5974], ["O", 0.3491, 0.0847, 0.801], ["Hf", 0.0577, 0.601, 0.5416], ["O", 0.2462, 0.7987, 0.5984], ["O", 0.618, 0.414, 0.7677], ["O", 0.0435, 0.8213, 0.8378], ["Hf", 0.3228, 0.6368, 0.6162], ["O", 0.4062, 0.7702, 0.9742], ["Hf", 0.9579, 0.4369, 0.8082], ["O", 0.7659, 0.9805, 0.9402], ["O", 0.8825, 0.8687, 0.4655], ["O", 0.7893, 0.9848, 0.6506], ["O", 0.0021, 0.8186, 0.9517], ["O", 0.2324, 0.225, 0.5003], ["O", 0.7153, 0.2149, 0.5024], ["O", 0.4593, 0.0673, 0.694], ["O", 0.7392, 0.7093, 0.5949], ["Hf", 0.0131, 0.7702, 0.7739], ["O", 0.1311, 0.5079, 0.8509], ["O", 0.1817, 0.7485, 0.5082], ["O", 0.9331, 0.3078, 0.6308], ["Hf", 0.8313, 0.3649, 0.8994], ["O", 0.0024, 0.8461, 0.7046], ["O", 0.1414, 0.4031, 0.7735], ["O", 0.994, 0.3102, 0.8634], ["Lu", 0.8809, 0.8117, 0.6249], ["O", 0.7409, 0.702, 0.4991], ["Hf", 0.2555, 0.236, 0.7829], ["Lu", 0.6883, 0.6161, 0.8809], ["Hf", 0.1765, 0.9767, 0.8311], ["Hf", 0.6695, 0.0466, 0.881], ["O", 0.1594, 0.5251, 0.5898], ["O", 0.825, 0.9861, 0.8515], ["O", 0.7682, 0.4855, 0.9467], ["O", 0.6534, 0.4791, 0.6], ["O", 0.3404, 0.5174, 0.7398], ["O", 0.108, 0.1474, 0.8076], ["Hf", 0.9156, 0.1196, 0.6227], ["Hf", 0.5019, 0.445, 0.7168], ["O", 0.254, 0.4597, 0.9526], ["O", 0.2167, 0.1438, 0.7269], ["O", 0.0084, 0.5084, 0.6681], ["O", 0.8786, 0.088, 0.7695], ["O", 0.6139, 0.6329, 0.9819], ["O", 0.7161, 0.5252, 0.6954], ["Hf", 0.9318, 0.1389, 0.8377], ["O", 0.8808, 0.3737, 0.4674], ["O", 0.2885, 0.8669, 0.6908], ["O", 0.4563, 0.5134, 0.6533], ["O", 0.2982, 0.0078, 0.9493], ["O", 0.7882, 0.1899, 0.8884], ["O", 0.3691, 0.8702, 0.4721], ["O", 0.6481, 0.4174, 0.8727], ["O", 0.7458, 0.2496, 0.6865], ["Hf", 0.505, 0.7927, 0.8213], ["O", 0.0494, 0.0305, 0.8769], ["O", 0.8995, 0.5208, 0.5524], ["O", 0.4022, 0.5373, 0.57], ["O", 0.0032, 0.7548, 0.5707], ["O", 0.8078, 0.7515, 0.8913], ["O", 0.0619, 0.9913, 0.5019], ["O", 0.6455, 0.6799, 0.8089], ["Hf", 0.4027, 0.8574, 0.9181], ["O", 0.5213, 0.029, 0.6084], ["Hf", 0.8422, 0.9553, 0.7174], ["Hf", 0.2623, 0.5306, 0.807], ["Hf", 0.6096, 0.1299, 0.5472], ["O", 0.6274, 0.1341, 0.9865], ["O", 0.5149, 0.28, 0.6569], ["Hf", 0.3986, 0.1553, 0.9142], ["O", 0.2435, 0.6311, 0.6772], ["O", 0.5172, 0.9934, 0.9175], ["O", 0.5423, 0.0107, 0.5045], ["O", 0.3932, 0.3747, 0.4694], ["O", 0.4697, 0.2418, 0.5566], ["O", 0.6749, 0.0482, 0.7243], ["O", 0.9939, 0.9711, 0.5965], ["Hf", 0.7634, 0.2249, 0.7546], ["Hf", 0.2689, 0.182, 0.5612], ["O", 0.9783, 0.3189, 0.9498], ["Hf", 0.8514, 0.4083, 0.6799], ["Hf", 0.6241, 0.1126, 0.6588], ["O", 0.4625, 0.8625, 0.7575], ["O", 0.1544, 0.6493, 0.7608], ["O", 0.833, 0.8252, 0.7674], ["O", 0.0966, 0.2103, 0.5851]]}, "structure_after_r2scan": {"lattice_angstrom": [[10.88, 0.0, 0.0], [0.0, 10.88, 0.0], [0.0, 0.0, 29.998]], "sites_fractional": [["Si", 0.9836, 0.9702, 0.4516], ["Si", 0.2776, 0.2773, 0.4521], ["Si", 0.9808, 0.465, 0.4453], ["Si", 0.2526, 0.7724, 0.4587], ["Si", 0.4735, 0.9667, 0.4569], ["Si", 0.7678, 0.2697, 0.4547], ["Si", 0.4963, 0.4746, 0.4592], ["Si", 0.7723, 0.7678, 0.4507], ["Si", 0.129, 0.3653, 0.4041], ["Si", 0.3781, 0.1209, 0.4115], ["Si", 0.1252, 0.8708, 0.406], ["Si", 0.3744, 0.6228, 0.4176], ["Si", 0.6263, 0.3731, 0.4083], ["Si", 0.8746, 0.1223, 0.4116], ["Si", 0.6206, 0.8713, 0.4096], ["Si", 0.8749, 0.6208, 0.4066], ["Si", 0.9978, 0.2421, 0.3622], ["Si", 0.2507, 0.0021, 0.3633], ["Si", 0.9999, 0.7462, 0.3615], ["Si", 0.253, 0.5041, 0.3645], ["Si", 0.5004, 0.2464, 0.3636], ["Si", 0.7468, 0.0003, 0.3643], ["Si", 0.4949, 0.7445, 0.3652], ["Si", 0.7471, 0.4992, 0.362], ["Si", 0.125, 0.125, 0.3173], ["Si", 0.375, 0.375, 0.3173], ["Si", 0.125, 0.625, 0.3173], ["Si", 0.375, 0.875, 0.3173], ["Si", 0.625, 0.125, 0.3173], ["Si", 0.875, 0.375, 0.3173], ["Si", 0.625, 0.625, 0.3173], ["Si", 0.875, 0.875, 0.3173], ["Si", 0.0, 0.0, 0.272], ["Si", 0.25, 0.25, 0.272], ["Si", 0.0, 0.5, 0.272], ["Si", 0.25, 0.75, 0.272], ["Si", 0.5, 0.0, 0.272], ["Si", 0.75, 0.25, 0.272], ["Si", 0.5, 0.5, 0.272], ["Si", 0.75, 0.75, 0.272], ["Si", 0.125, 0.375, 0.2267], ["Si", 0.375, 0.125, 0.2267], ["Si", 0.125, 0.875, 0.2267], ["Si", 0.375, 0.625, 0.2267], ["Si", 0.625, 0.375, 0.2267], ["Si", 0.875, 0.125, 0.2267], ["Si", 0.625, 0.875, 0.2267], ["Si", 0.875, 0.625, 0.2267], ["Si", 0.0, 0.25, 0.1813], ["Si", 0.25, 0.0, 0.1813], ["Si", 0.0, 0.75, 0.1813], ["Si", 0.25, 0.5, 0.1813], ["Si", 0.5, 0.25, 0.1813], ["Si", 0.75, 0.0, 0.1813], ["Si", 0.5, 0.75, 0.1813], ["Si", 0.75, 0.5, 0.1813], ["Si", 0.125, 0.125, 0.136], ["Si", 0.375, 0.375, 0.136], ["Si", 0.125, 0.625, 0.136], ["Si", 0.375, 0.875, 0.136], ["Si", 0.625, 0.125, 0.136], ["Si", 0.875, 0.375, 0.136], ["Si", 0.625, 0.625, 0.136], ["Si", 0.875, 0.875, 0.136], ["Si", 0.9978, 0.0034, 0.0886], ["Si", 0.2469, 0.2564, 0.0908], ["Si", 0.9923, 0.5059, 0.0897], ["Si", 0.2506, 0.7534, 0.0904], ["Si", 0.499, 0.9986, 0.0904], ["Si", 0.7525, 0.2513, 0.0884], ["Si", 0.5006, 0.4947, 0.0922], ["Si", 0.7497, 0.7554, 0.0891], ["Si", 0.1198, 0.3832, 0.0457], ["Si", 0.3751, 0.13, 0.0474], ["Si", 0.1318, 0.8863, 0.0435], ["Si", 0.3692, 0.6119, 0.0492], ["Si", 0.6298, 0.3841, 0.0435], ["Si", 0.8745, 0.1271, 0.0393], ["Si", 0.626, 0.8808, 0.0422], ["Si", 0.8747, 0.6372, 0.041], ["Si", 0.0153, 0.2497, 0.9975], ["Si", 0.2264, 0.0441, 0.9988], ["Si", 0.027, 0.7471, 0.9986], ["Si", 0.2214, 0.5252, 0.9989], ["Si", 0.5222, 0.2336, 0.0046], ["Si", 0.7285, 0.0246, 0.9921], ["Si", 0.5088, 0.7243, 0.0095], ["Si", 0.7219, 0.5382, 0.997], ["O", 0.8948, 0.606, 0.7706], ["Hf", 0.5432, 0.3466, 0.8262], ["O", 0.2636, 0.0103, 0.5646], ["Hf", 0.3463, 0.9334, 0.625], ["Lu", 0.1395, 0.3735, 0.9052], ["Hf", 0.3247, 0.2266, 0.676], ["Hf", 0.1283, 0.5207, 0.7128], ["O", 0.254, 0.2302, 0.8837], ["O", 0.8896, 0.3713, 0.7379], ["O", 0.0676, 0.522, 0.484], ["Hf", 0.3403, 0.7345, 0.7317], ["O", 0.3498, 0.6964, 0.8028], ["O", 0.7183, 0.1587, 0.5968], ["O", 0.385, 0.3094, 0.7345], ["O", 0.5147, 0.6652, 0.7211], ["Hf", 0.1357, 0.9968, 0.7044], ["Hf", 0.0935, 0.3764, 0.6215], ["Lu", 0.6029, 0.6605, 0.6473], ["O", 0.8498, 0.5169, 0.8581], ["O", 0.1444, 0.9227, 0.7695], ["O", 0.4406, 0.768, 0.6322], ["O", 0.5271, 0.1963, 0.8705], ["O", 0.5733, 0.9738, 0.8247], ["Hf", 0.7211, 0.6704, 0.7493], ["O", 0.2359, 0.0772, 0.6483], ["O", 0.8208, 0.2999, 0.8107], ["O", 0.3137, 0.8984, 0.8599], ["O", 0.3593, 0.3936, 0.8208], ["O", 0.9715, 0.0786, 0.6811], ["O", 0.6004, 0.2066, 0.785], ["Hf", 0.7086, 0.5852, 0.5439], ["O", 0.5101, 0.7486, 0.8865], ["O", 0.1263, 0.6386, 0.9866], ["Hf", 0.9162, 0.8868, 0.8974], ["Hf", 0.4981, 0.0533, 0.7645], ["O", 0.2857, 0.317, 0.6111], ["O", 0.1254, 0.1498, 0.983], ["O", 0.7474, 0.7734, 0.6884], ["O", 0.1781, 0.3648, 0.6811], ["O", 0.5739, 0.4987, 0.5054], ["O", 0.4438, 0.2747, 0.9602], ["Hf", 0.1086, 0.9008, 0.5503], ["Hf", 0.4722, 0.407, 0.5959], ["O", 0.3467, 0.1033, 0.7999], ["Hf", 0.0436, 0.6072, 0.5399], ["O", 0.2255, 0.8043, 0.5976], ["O", 0.595, 0.4516, 0.7724], ["O", 0.0349, 0.8364, 0.8387], ["Hf", 0.304, 0.6436, 0.6166], ["O", 0.4067, 0.7751, 0.9743], ["Hf", 0.9461, 0.445, 0.8087], ["O", 0.7668, 0.9843, 0.9401], ["O", 0.8766, 0.8698, 0.4656], ["O", 0.7757, 0.9899, 0.6485], ["O", 0.991, 0.8176, 0.9526], ["O", 0.2192, 0.2313, 0.4995], ["O", 0.7026, 0.2196, 0.5009], ["O", 0.45, 0.0861, 0.6977], ["O", 0.7142, 0.7227, 0.5919], ["Hf", 0.0001, 0.7821, 0.7756], ["O", 0.1177, 0.5141, 0.8517], ["O", 0.1691, 0.7525, 0.5061], ["O", 0.9171, 0.315, 0.6308], ["Hf", 0.8229, 0.373, 0.9005], ["O", 0.9962, 0.8562, 0.7097], ["O", 0.1282, 0.4133, 0.7739], ["O", 0.9825, 0.3183, 0.8639], ["Lu", 0.8586, 0.8219, 0.6185], ["O", 0.7216, 0.7102, 0.4967], ["Hf", 0.2447, 0.2473, 0.7831], ["Lu", 0.6779, 0.625, 0.883], ["Hf", 0.1664, 0.9834, 0.8331], ["Hf", 0.6607, 0.0565, 0.8815], ["O", 0.1384, 0.5335, 0.5903], ["O", 0.8149, 0.9972, 0.8516], ["O", 0.7649, 0.4957, 0.9468], ["O", 0.6358, 0.4918, 0.5993], ["O", 0.3232, 0.535, 0.7414], ["O", 0.1003, 0.1537, 0.8088], ["Hf", 0.902, 0.1272, 0.6205], ["Hf", 0.4853, 0.4665, 0.7192], ["O", 0.2514, 0.4633, 0.9515], ["O", 0.2039, 0.1571, 0.7271], ["O", 0.9902, 0.5163, 0.6683], ["O", 0.8764, 0.0864, 0.7684], ["O", 0.6117, 0.6376, 0.9822], ["O", 0.695, 0.5317, 0.6957], ["Hf", 0.9244, 0.1457, 0.8384], ["O", 0.8754, 0.3725, 0.467], ["O", 0.2762, 0.8771, 0.6899], ["O", 0.4393, 0.5186, 0.6534], ["O", 0.2911, 0.0123, 0.9492], ["O", 0.7769, 0.2001, 0.8889], ["O", 0.3614, 0.8725, 0.472], ["O", 0.6378, 0.4258, 0.8728], ["O", 0.7306, 0.2559, 0.6858], ["Hf", 0.4935, 0.8049, 0.8224], ["O", 0.0379, 0.0395, 0.8791], ["O", 0.8806, 0.5345, 0.5495], ["O", 0.3799, 0.543, 0.5698], ["O", 0.9853, 0.7637, 0.5671], ["O", 0.8021, 0.7606, 0.8864], ["O", 0.0549, 0.999, 0.4986], ["O", 0.6324, 0.6915, 0.809], ["Hf", 0.3951, 0.8659, 0.9198], ["O", 0.5036, 0.0326, 0.6093], ["Hf", 0.8292, 0.9519, 0.7148], ["Hf", 0.2491, 0.5418, 0.8082], ["Hf", 0.5959, 0.1372, 0.5453], ["O", 0.6276, 0.1374, 0.9842], ["O", 0.5007, 0.2799, 0.6513], ["Hf", 0.3925, 0.1613, 0.9146], ["O", 0.2259, 0.6417, 0.678], ["O", 0.5116, 0.0002, 0.9183], ["O", 0.5339, 0.0124, 0.5042], ["O", 0.3829, 0.3765, 0.4682], ["O", 0.4548, 0.2482, 0.5552], ["O", 0.6679, 0.0511, 0.7239], ["O", 0.9745, 0.9806, 0.5916], ["Hf", 0.7645, 0.2222, 0.7527], ["Hf", 0.2538, 0.1909, 0.5604], ["O", 0.9732, 0.322, 0.9508], ["Hf", 0.8324, 0.4162, 0.6789], ["Hf", 0.6085, 0.119, 0.658], ["O", 0.4463, 0.8755, 0.7592], ["O", 0.1388, 0.6601, 0.7624], ["O", 0.8167, 0.8287, 0.7671], ["O", 0.081, 0.2175, 0.5854]]}, "definitions": "The barrier for holes is the channel's valence edge less the insulator's, and that for electrons is the insulator's conduction edge less the channel's. By our own rule, the glass's valence edge passes over one filled level for every 20 anions, which in oxides usually puts it 0.2 to 0.7 eV under the highest, and with nitrogen can put it further. Its conduction edge passes over up to as many empty levels that are spread over fewer than ten atoms.", "run_times": ["r²SCAN and HSE06 on the channel's crystal in our DFT code (8 atoms): 26 s on 16 vCPUs (Intel Xeon).", "melt, quench and vibrations of the glass with PET-MAD, 6 runs (106 atoms): 2,102 to 2,278 s each on 4 vCPUs (AMD EPYC).", "r²SCAN relaxation of the glass in our DFT code, 6 runs (106 atoms): 373 to 878 s each on 16 vCPUs (AMD EPYC, Intel Xeon).", "levels of the glass in our DFT code, once with HSE06 and twice with dielectric-dependent PBE0, 6 runs (106 atoms): 499 to 894 s each on 16 vCPUs (AMD EPYC, Intel Xeon).", "melt and quench of the insulator on the channel with PET-MAD, 10 runs (216 atoms): 891 to 3,690 s each on 16 vCPUs (AMD EPYC).", "r²SCAN relaxation of the stack in our DFT code, 10 runs (216 atoms): 220 to 406 s each on 16 vCPUs (Intel Xeon)."]}